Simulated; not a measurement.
{"formula": "KUSiO5(OH)", "space_group": "P2_1", "property": "Bader charges", "method": {"name": "r²SCAN, with Bader's analysis of the density", "program": "our DFT code", "known_error": "In our tests on over 100 crystals, our DFT code's and VASP's mean charges of an element differed by 0.01 e in the median, and by about 0.3 e at most, in perchlorates, where our DFT code's match a calculation with all the electrons."}, "notes": ["Sites are numbered by element in the order of the structure's list, and are given only where an element's atoms differ by 0.05 e or more.", "A Bader charge is not an oxidation state: in a salt it's usually smaller, and in an alloy it also counts how the atoms share the space.", "Our own script averages the atoms' charges, and gives any maximum of the density on a bond between two like atoms of a non-metal or metalloid to those atoms.", "The values leave out spin–orbit coupling.", "The remaining notes are on the crystal's structure and ground state.", "Where empty 5f levels set the gap, that in r²SCAN can be far narrower than a hybrid functional's, and we haven't tested it against measurement.", "With spin–orbit coupling a gap in r²SCAN is usually too narrow, so it needn't be nearer the real one than the gap without."], "structure": {"cell": {"a": 6.609, "b": 7.063, "c": 6.604, "beta": 104.58}, "sites": [["K", "2a", 0.2231, 0, 0.0626], ["U", "2a", 0.1409, 0.6579, 0.5285], ["H", "2a", 0.382, 0.6206, 0.1303], ["Si", "2a", 0.3557, 0.1608, 0.5769], ["O", "2a", 0.1076, 0.6588, 0.2457], ["O", "2a", 0.1578, 0.6611, 0.8074], ["O", "2a", 0.1918, 0.9833, 0.5296], ["O", "2a", 0.1892, 0.3345, 0.5325], ["O", "2a", 0.4767, 0.1687, 0.8278], ["O", "2a", 0.4868, 0.6564, 0.5726]], "relaxed_in": "r²SCAN", "starting_structure": "a calculated one from the Alexandria database"}, "values": {"mean_charges_e": {"K": 0.9, "U": 3.09, "H": 0.63, "Si": 3.31, "O": -1.32}, "charges_of_unlike_sites_e": {"O1": -1.0, "O2": -0.99, "O3": -1.49, "O4": -1.48, "O5": -1.47, "O6": -1.5}, "mean_basin_volumes_Å3": {"K": 20.6, "U": 14.2, "H": 2.2, "Si": 2.9, "O": 17.1}}, "ground_state": {"method": "r²SCAN", "program": "our DFT code", "energy_above_hull_meV_per_atom": 0, "magnetic_order": "none"}, "notes_on_the_results": {"notes": ["The basins leave out 5% of the cell, where the density is under 0.001 electrons per bohr³."]}, "run_times": {"this_property": ["Our DFT code, r²SCAN single point with Bader charges (20 atoms, 144 k-points): 28 s on 16 vCPUs (Intel Xeon)."]}}